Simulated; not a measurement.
{"formula": "Ni7In3", "space_group": "C2/m", "property": "electric field gradients and quadrupole couplings", "method": {"name": "r²SCAN", "program": "our DFT code", "known_error": "In our tests on 74 crystals, none a known magnet or with a U, 83 quadrupole couplings lay typically 10% from the measured ones, but small ones can be far off, and in four salts with nearly degenerate d orbitals Fe's Mössbauer splittings were mostly 1.6 to 3 times too large."}, "notes": ["The gradients are for atoms at rest. Vzz is the tensor's principal value of largest size. A coupling is the size of eQVzz/h, for the isotope's tabulated quadrupole moment Q (Stone, IAEA, INDC(NDS)-0833, 2021). A site's number counts its element's sites in the structure's order.", "Spin–orbit coupling is left out, which can move the gradients at and beside In. In our tests it moved some heavy elements' by next to nothing, and Bi's in Bi₂Se₃ by over half.", "The gradient at Ni1, Ni2, Ni3 and Ni4 is less sure than the known error says. In our repeats of gradients over 0.3 × 10²¹ V/m² that passed our other checks, our DFT code's and VASP's sizes differed by over a quarter at 17 of 48 sites of Ni and 12 of 44 of Ir, against 4% of all others.", "The gradients are those of the magnetic state, whose order, uneven filling of the orbitals or slight distortion can give a site a gradient or an asymmetry that the structure's symmetry forbids. Where it makes a site's atoms differ, the largest is given. An NQR line leaves out the hyperfine field of that order, which would split it."], "caution": "Some of these results are doubtful; see the notes after them.", "values": {"sites": {"Ni1": {"Vzz_1e21_V_per_m2": 1.71, "asymmetry": 0.7, "isotope": "61Ni", "quadrupole_coupling_size_MHz": 6.71, "highest_NQR_line_MHz": 3.62}, "Ni2": {"Vzz_1e21_V_per_m2": 1.9, "asymmetry": 0.65, "isotope": "61Ni", "quadrupole_coupling_size_MHz": 7.44, "highest_NQR_line_MHz": 3.97}, "Ni3": {"Vzz_1e21_V_per_m2": -2.61, "asymmetry": 0.5, "isotope": "61Ni", "quadrupole_coupling_size_MHz": 10.2, "highest_NQR_line_MHz": 5.32}, "Ni4": {"Vzz_1e21_V_per_m2": 1.67, "asymmetry": 0.59, "isotope": "61Ni", "quadrupole_coupling_size_MHz": 6.55, "highest_NQR_line_MHz": 3.46}, "In1": {"Vzz_1e21_V_per_m2": 1.85, "asymmetry": 0.28, "Vzz_axis": "at 76° to its shortest bond (to Ni)", "isotope": "115In", "quadrupole_coupling_size_MHz": 34.6, "highest_NQR_line_MHz": 5.73}, "In2": {"Vzz_1e21_V_per_m2": 3.65, "asymmetry": 0.74, "Vzz_axis": "at 37° to its shortest bond (to Ni)", "isotope": "115In", "quadrupole_coupling_size_MHz": 68.2, "highest_NQR_line_MHz": 10.8}}}, "structure": {"cell": {"a": 13.531, "b": 3.822, "c": 5.276, "beta": 105.69}, "sites": [["Ni", "2a", 0, 0, 0], ["Ni", "4i", 0.2003, 0, 0.6059], ["Ni", "4i", 0.4027, 0, 0.1878], ["Ni", "4i", 0.4007, 0, 0.6864], ["In", "2c", 0, 0, 0.5], ["In", "4i", 0.1942, 0, 0.1218]], "relaxed_in": "r²SCAN", "starting_structure": "a guess, made by putting other elements into a structure that a learned potential had relaxed, and scaling its cell"}, "ground_state": {"method": "r²SCAN", "program": "our DFT code", "energy_above_hull_meV_per_atom": 96, "magnetic_order": "antiferromagnetic", "kind_of_order_is_decided_in_this_method": false}, "notes_on_the_results": {"notes": ["By Löwdin's projections, In1's p orbital along the axis of Vzz holds 0.83 electrons, and the two across it 0.87 each on average; In2's p orbital along the axis of Vzz holds 0.81 electrons, and the two across it 0.87 each on average. These counts move charge from anions to cations, so they compare only between sites with like neighbours, and to about 0.03 electron. In our tests an imbalance of under 0.2 electron followed the gradient poorly.", "At Ni1, Ni2, Ni3 and Ni4, a coarser mesh of k-points may change the gradient by up to a quarter, or by 0.04 × 10²¹ V/m² where it is small.", "The remaining notes are on the crystal's structure and ground state.", "Another structure of this formula, one from the Materials Project in space group P-1, lies 39 meV per atom below the crystal.", "The magnetic order is undecided, since the lowest states are too close to rank with confidence. Only some starts reach its moments, and DFT often gives such a metal moments that the real one lacks, so this one's may not be real."]}, "run_times": {"this_property": ["Our DFT code, r²SCAN single point with electric field gradients, 2 runs (20 atoms, spin-polarised): 3.4 min (750 k-points) and 3.4 min (400 k-points) on 16 vCPUs (Intel Xeon).", "Our DFT code, r²SCAN single point (20 atoms, 400 k-points, spin-polarised): 2.6 min on 16 vCPUs (Intel Xeon).", "Together these used 2.5 vCPU-hours."]}}